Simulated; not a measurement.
{"material": "amorphous Si₀.₉B₀.₁O₁.₉₅ on SiGe", "family": "amorphous insulators on silicon, germanium and other cubic channels", "design": {"channel": "SiGe", "host": "Si", "guest": "B", "share": 0.1, "nitrogen": 0}, "what": "one periodic stack of amorphous Si₀.₉B₀.₁O₁.₉₅ and SiGe(001), with two interfaces", "formula": "B4Ge44O102Si84", "method": "A stack is periodic, with two abrupt interfaces on SiGe(001), and has no native oxide, interlayer, hydrogen or fixed charge. The insulator has just enough extra anions to take the electrons of the faces' cut bonds. The channel is an unstrained, ordered cell of eight atoms, and not a random alloy. The insulator was melted and quenched between the faces by the learned potential PET-MAD, with every mass set to 25 u, under restraints that keep the channel whole, its back bonds free of anions, the anions apart and the film unpolarised. Then r²SCAN relaxed it for up to about eight steps at one k-point, with the channel's inner planes held, and lined up the two sides by the potentials at their atoms. The insulator's edges are medians over 6 cells of the glass alone, which PET-MAD quenched and r²SCAN relaxed. They are from PBE0 with 1/ε∞ of exact exchange, in one snapshot of PET-MAD's zero-point and 300 K vibrations. The channel's edges are HSE06's at r²SCAN's lattice, with the valence edge raised as spin–orbit coupling raises r²SCAN's. The code is our DFT code, but for the channel's lattice and spin–orbit shift and the glass's ε∞, which are VASP's.", "check_against_measurements": {"summary": "This method failed its check, against internal photoemission from one group on 12 channels and photoemission from seven groups on silicon. Between channels, a change in the insulator's conduction edge over the channel's valence edge was 0.68 eV off (root mean square), where 0.5 was allowed and predicting no change gives 0.70. A change of insulator was 0.69 eV off for electrons, against 0.64, and 0.87 for holes, against 0.92. Without silica, both were about twice as far off as predicting no change. Against internal photoemission, the conduction edges of insulators other than silica lay 0.5 eV too low on silicon, on average, and 0.5 eV too high on germanium. Barriers for holes were 0.7 eV too high on average, and Al₂O₃'s and HfO₂'s on silicon 0.9 to 2.3 eV too high. Nine of the alloy channels weren't compared, SiGe among them. The channel's gap, which the barrier for electrons subtracts, is unchecked, as are the density, the permittivity and the bonds.", "properties": {}}, "caveats": ["The potential feels no long-range field, and it sets where the ions near the interface end up, and so the interface's dipole. Melting eight pairs again in r²SCAN moved their mean barriers by up to 0.7 eV, and the standard errors leave that out.", "A stack has a gap if r²SCAN gives it over 0.3 eV at its one k-point. The others are averaged in, and the mean is unsound if they are the majority.", "By our own rule, a cell is partly crystallised if its cations' strongest Bragg peak is over half a perfect crystal's. Glassy ones have 0.15 to 0.4 of it, and some lie between.", "The hybrid's gaps of these glasses can miss those of real films by about 2 eV either way. Silica's is 9.9 eV against a measured 8.9 (Afanas'ev and Stesmans, 2000)."], "this_stack": {"electron_barrier_ev": 3.816, "hole_barrier_ev": 5.323, "r2scan_gap_at_one_k_point_ev": 0.438}, "mean_of_all_stacks": {"electron_barrier_ev": 3.906, "hole_barrier_ev": 5.233, "percent_with_a_gap": 70.0}, "partly_crystallised": false, "strongest_bragg_peak_of_the_cations": 0.233, "mean_atom_of_the_channel_faces": {"bonds_to_insulator_anions": 1.938, "bonds_to_insulator_cations": 0.0, "bonds_along_the_face": 0.125, "share_with_under_four_bonds": 0.125}, "largest_force_left_ev_angstrom": 0.222, "quench_ps": 13.8, "structure_from_learned_potential": {"lattice_angstrom": [[11.106, 0.0, 0.0], [0.0, 11.106, 0.0], [0.0, 0.0, 32.236]], "sites_fractional": [["Si", 0.9799, 0.9695, 0.4243], ["Ge", 0.2405, 0.2459, 0.4194], ["Si", 0.0449, 0.5284, 0.4171], ["Ge", 0.2674, 0.7496, 0.4304], ["Si", 0.497, 0.9644, 0.4405], ["Ge", 0.7615, 0.2742, 0.4412], ["Si", 0.4361, 0.4209, 0.4553], ["Ge", 0.8145, 0.8178, 0.4168], ["Si", 0.1247, 0.3756, 0.3763], ["Ge", 0.3968, 0.1148, 0.392], ["Si", 0.1332, 0.8735, 0.3861], ["Ge", 0.4006, 0.621, 0.3874], ["Si", 0.6002, 0.3886, 0.3989], ["Ge", 0.885, 0.1408, 0.3909], ["Si", 0.6317, 0.8906, 0.3866], ["Ge", 0.8844, 0.6322, 0.3842], ["Si", 0.9998, 0.2486, 0.3413], ["Ge", 0.2558, 0.0057, 0.3457], ["Si", 0.0105, 0.7539, 0.3421], ["Ge", 0.2599, 0.5097, 0.3427], ["Si", 0.5064, 0.2532, 0.3481], ["Ge", 0.7532, 0.0175, 0.3448], ["Si", 0.5131, 0.7566, 0.3447], ["Ge", 0.7382, 0.502, 0.3491], ["Si", 0.1223, 0.125, 0.3015], ["Ge", 0.3778, 0.375, 0.3015], ["Si", 0.1223, 0.625, 0.3015], ["Ge", 0.3778, 0.875, 0.3015], ["Si", 0.6223, 0.125, 0.3015], ["Ge", 0.8778, 0.375, 0.3015], ["Si", 0.6223, 0.625, 0.3015], ["Ge", 0.8778, 0.875, 0.3015], ["Si", 0.0027, 0.0, 0.2584], ["Ge", 0.2472, 0.25, 0.2584], ["Si", 0.0027, 0.5, 0.2584], ["Ge", 0.2472, 0.75, 0.2584], ["Si", 0.5027, 0.0, 0.2584], ["Ge", 0.7472, 0.25, 0.2584], ["Si", 0.5027, 0.5, 0.2584], ["Ge", 0.7472, 0.75, 0.2584], ["Si", 0.1223, 0.375, 0.2153], ["Ge", 0.3778, 0.125, 0.2153], ["Si", 0.1223, 0.875, 0.2153], ["Ge", 0.3778, 0.625, 0.2153], ["Si", 0.6223, 0.375, 0.2153], ["Ge", 0.8778, 0.125, 0.2153], ["Si", 0.6223, 0.875, 0.2153], ["Ge", 0.8778, 0.625, 0.2153], ["Si", 0.0027, 0.25, 0.1723], ["Ge", 0.2472, 0.0, 0.1723], ["Si", 0.0027, 0.75, 0.1723], ["Ge", 0.2472, 0.5, 0.1723], ["Si", 0.5027, 0.25, 0.1723], ["Ge", 0.7472, 0.0, 0.1723], ["Si", 0.5027, 0.75, 0.1723], ["Ge", 0.7472, 0.5, 0.1723], ["Si", 0.1223, 0.125, 0.1292], ["Ge", 0.3778, 0.375, 0.1292], ["Si", 0.1223, 0.625, 0.1292], ["Ge", 0.3778, 0.875, 0.1292], ["Si", 0.6223, 0.125, 0.1292], ["Ge", 0.8778, 0.375, 0.1292], ["Si", 0.6223, 0.625, 0.1292], ["Ge", 0.8778, 0.875, 0.1292], ["Si", 0.0049, 0.0016, 0.0835], ["Ge", 0.2462, 0.2474, 0.0856], ["Si", 0.006, 0.5044, 0.0874], ["Ge", 0.2533, 0.7383, 0.0849], ["Si", 0.5071, 0.0014, 0.0855], ["Ge", 0.7541, 0.2385, 0.0859], ["Si", 0.5037, 0.5019, 0.0868], ["Ge", 0.7417, 0.7566, 0.085], ["Si", 0.1297, 0.3865, 0.0445], ["Ge", 0.3869, 0.1298, 0.0439], ["Si", 0.1238, 0.8618, 0.0444], ["Ge", 0.3966, 0.6292, 0.038], ["Si", 0.6157, 0.3614, 0.0497], ["Ge", 0.8918, 0.136, 0.036], ["Si", 0.6269, 0.8885, 0.0378], ["Ge", 0.8837, 0.6346, 0.0473], ["Si", 0.9833, 0.3082, 0.9991], ["Ge", 0.2776, 0.9706, 0.0085], ["Si", 0.9754, 0.7721, 0.9995], ["Ge", 0.2811, 0.4768, 0.997], ["Si", 0.4951, 0.2641, 0.9983], ["Ge", 0.7726, 0.9997, 0.9897], ["Si", 0.493, 0.783, 0.993], ["Ge", 0.7601, 0.4819, 0.0166], ["O", 0.4672, 0.6479, 0.6979], ["O", 0.9771, 0.5463, 0.8957], ["O", 0.8453, 0.8279, 0.6684], ["Si", 0.5546, 0.4878, 0.5957], ["O", 0.2285, 0.549, 0.5386], ["B", 0.1356, 0.0698, 0.4816], ["O", 0.6193, 0.8413, 0.6824], ["Si", 0.933, 0.7445, 0.6955], ["O", 0.8561, 0.5168, 0.6407], ["O", 0.1543, 0.3355, 0.5649], ["Si", 0.1752, 0.0839, 0.7837], ["O", 0.2591, 0.7239, 0.4848], ["Si", 0.1171, 0.4742, 0.56], ["O", 0.746, 0.7937, 0.4652], ["O", 0.4697, 0.2748, 0.778], ["O", 0.92, 0.789, 0.5203], ["O", 0.8473, 0.9688, 0.8597], ["Si", 0.7335, 0.9196, 0.6655], ["O", 0.39, 0.3612, 0.9856], ["O", 0.0322, 0.3255, 0.8747], ["O", 0.7781, 0.3007, 0.6718], ["O", 0.0122, 0.6993, 0.9573], ["O", 0.6665, 0.5534, 0.9804], ["O", 0.3811, 0.8715, 0.981], ["Si", 0.7461, 0.0404, 0.8865], ["Si", 0.5727, 0.492, 0.8582], ["B", 0.3496, 0.2702, 0.7868], ["Si", 0.2505, 0.924, 0.8545], ["Si", 0.3299, 0.6258, 0.5121], ["Si", 0.6608, 0.7198, 0.8094], ["O", 0.5629, 0.8249, 0.815], ["O", 0.4152, 0.5417, 0.4818], ["Si", 0.7404, 0.4303, 0.6528], ["O", 0.5797, 0.1892, 0.5399], ["O", 0.005, 0.8346, 0.7246], ["O", 0.1607, 0.1734, 0.4605], ["O", 0.0358, 0.0017, 0.4704], ["Si", 0.8016, 0.0269, 0.5876], ["Si", 0.8414, 0.1694, 0.6653], ["O", 0.4748, 0.0246, 0.643], ["O", 0.0822, 0.5239, 0.6058], ["O", 0.7541, 0.1783, 0.8702], ["O", 0.9884, 0.8618, 0.8048], ["O", 0.5079, 0.0458, 0.8], ["O", 0.205, 0.0317, 0.5138], ["O", 0.5775, 0.19, 0.9693], ["O", 0.0661, 0.1656, 0.7655], ["O", 0.5958, 0.6261, 0.5918], ["O", 0.1619, 0.7232, 0.7713], ["O", 0.9416, 0.706, 0.5923], ["Si", 0.0459, 0.2554, 0.7257], ["Si", 0.074, 0.238, 0.911], ["O", 0.1735, 0.3045, 0.7072], ["B", 0.7854, 0.6177, 0.7516], ["Si", 0.7954, 0.7256, 0.5054], ["Si", 0.9772, 0.8241, 0.5652], ["O", 0.2948, 0.1634, 0.7778], ["O", 0.3449, 0.1518, 0.6935], ["O", 0.7054, 0.147, 0.4677], ["O", 0.9713, 0.3699, 0.7436], ["B", 0.2344, 0.7062, 0.8048], ["O", 0.0089, 0.491, 0.8153], ["Si", 0.6598, 0.63, 0.9386], ["Si", 0.4459, 0.046, 0.6932], ["O", 0.2774, 0.2889, 0.6331], ["Si", 0.0813, 0.8447, 0.7662], ["O", 0.0543, 0.3015, 0.9556], ["O", 0.5386, 0.8666, 0.5786], ["O", 0.6821, 0.1942, 0.7892], ["O", 0.1184, 0.8648, 0.5644], ["O", 0.681, 0.7431, 0.5346], ["Si", 0.5527, 0.1541, 0.771], ["Si", 0.9719, 0.5995, 0.6256], ["O", 0.4522, 0.4942, 0.6313], ["O", 0.9203, 0.9474, 0.5818], ["O", 0.7865, 0.754, 0.8321], ["O", 0.7442, 0.0392, 0.5413], ["O", 0.1948, 0.4923, 0.8654], ["O", 0.6035, 0.597, 0.8259], ["Si", 0.9357, 0.6747, 0.9146], ["O", 0.5477, 0.0003, 0.4868], ["Si", 0.2006, 0.9869, 0.5619], ["Si", 0.4856, 0.5076, 0.6801], ["O", 0.2877, 0.3652, 0.8032], ["O", 0.4299, 0.4668, 0.8582], ["Si", 0.3066, 0.4825, 0.833], ["O", 0.0175, 0.1006, 0.9147], ["Si", 0.911, 0.4233, 0.7855], ["O", 0.3593, 0.2319, 0.5582], ["O", 0.1414, 0.6303, 0.4238], ["O", 0.7125, 0.9518, 0.6173], ["Si", 0.4379, 0.915, 0.6106], ["Si", 0.7311, 0.2645, 0.8306], ["Si", 0.5231, 0.9501, 0.8368], ["O", 0.8199, 0.5849, 0.4949], ["O", 0.5503, 0.1046, 0.7232], ["O", 0.9885, 0.4722, 0.5358], ["O", 0.3895, 0.8713, 0.4413], ["O", 0.3057, 0.6066, 0.8066], ["O", 0.9713, 0.1863, 0.6888], ["O", 0.6336, 0.4848, 0.684], ["O", 0.8436, 0.1451, 0.6148], ["O", 0.8017, 0.5152, 0.7744], ["Si", 0.2402, 0.2397, 0.5875], ["Si", 0.3009, 0.289, 0.6829], ["O", 0.6076, 0.5436, 0.9033], ["Si", 0.9038, 0.466, 0.4953], ["O", 0.3289, 0.9494, 0.5805], ["O", 0.3072, 0.3854, 0.4363], ["O", 0.7607, 0.0214, 0.9357], ["O", 0.1796, 0.0347, 0.8313], ["Si", 0.0517, 0.4663, 0.8626], ["O", 0.9696, 0.7773, 0.8813], ["O", 0.3929, 0.9424, 0.8581], ["O", 0.5034, 0.4212, 0.5551], ["O", 0.4309, 0.6914, 0.5404], ["O", 0.0228, 0.6701, 0.6658], ["O", 0.6702, 0.4083, 0.6093], ["O", 0.1963, 0.9298, 0.901], ["O", 0.3955, 0.3984, 0.6979], ["O", 0.4166, 0.9074, 0.7103], ["O", 0.2318, 0.7905, 0.836], ["O", 0.4118, 0.7986, 0.6401], ["Si", 0.6447, 0.0933, 0.5094], ["O", 0.8684, 0.393, 0.989], ["O", 0.8635, 0.6408, 0.7207], ["O", 0.9993, 0.4589, 0.4577], ["O", 0.4701, 0.3105, 0.4862], ["O", 0.7726, 0.0512, 0.6856], ["O", 0.1714, 0.9576, 0.7587], ["O", 0.6961, 0.6983, 0.7609], ["Si", 0.8979, 0.8424, 0.8437], ["Si", 0.4757, 0.289, 0.5361], ["Si", 0.1566, 0.0514, 0.9237], ["O", 0.8808, 0.8759, 0.9882], ["O", 0.8171, 0.3506, 0.487], ["O", 0.2125, 0.1835, 0.9083], ["O", 0.8564, 0.3192, 0.8144], ["O", 0.6165, 0.987, 0.8724], ["O", 0.1785, 0.0366, 0.9724], ["Si", 0.4794, 0.7919, 0.685], ["O", 0.6429, 0.3707, 0.8463], ["Si", 0.5584, 0.7332, 0.5604], ["O", 0.1702, 0.1103, 0.5881], ["O", 0.7919, 0.6792, 0.9249], ["O", 0.564, 0.7383, 0.951]]}, "structure_after_r2scan": {"lattice_angstrom": [[11.106, 0.0, 0.0], [0.0, 11.106, 0.0], [0.0, 0.0, 32.236]], "sites_fractional": [["Si", 0.9741, 0.9604, 0.4275], ["Ge", 0.2327, 0.2369, 0.4215], ["Si", 0.0335, 0.545, 0.42], ["Ge", 0.268, 0.7505, 0.4318], ["Si", 0.4925, 0.9635, 0.4404], ["Ge", 0.7606, 0.2626, 0.4373], ["Si", 0.4317, 0.4049, 0.4581], ["Ge", 0.808, 0.8037, 0.4195], ["Si", 0.1077, 0.372, 0.3838], ["Ge", 0.3909, 0.1116, 0.393], ["Si", 0.1293, 0.8724, 0.3864], ["Ge", 0.3857, 0.6269, 0.3841], ["Si", 0.5971, 0.3789, 0.3997], ["Ge", 0.8814, 0.1273, 0.3897], ["Si", 0.6299, 0.8842, 0.3893], ["Ge", 0.8805, 0.6328, 0.3806], ["Si", 0.9966, 0.2461, 0.3425], ["Ge", 0.253, 0.0031, 0.3457], ["Si", 0.0102, 0.7532, 0.3414], ["Ge", 0.2481, 0.4968, 0.3449], ["Si", 0.5019, 0.2484, 0.3482], ["Ge", 0.7472, 0.0089, 0.3445], ["Si", 0.5134, 0.7548, 0.3449], ["Ge", 0.7361, 0.4981, 0.3483], ["Si", 0.1223, 0.125, 0.3015], ["Ge", 0.3778, 0.375, 0.3015], ["Si", 0.1223, 0.625, 0.3015], ["Ge", 0.3778, 0.875, 0.3015], ["Si", 0.6223, 0.125, 0.3015], ["Ge", 0.8778, 0.375, 0.3015], ["Si", 0.6223, 0.625, 0.3015], ["Ge", 0.8778, 0.875, 0.3015], ["Si", 0.0027, 0.0, 0.2584], ["Ge", 0.2472, 0.25, 0.2584], ["Si", 0.0027, 0.5, 0.2584], ["Ge", 0.2472, 0.75, 0.2584], ["Si", 0.5027, 0.0, 0.2584], ["Ge", 0.7472, 0.25, 0.2584], ["Si", 0.5027, 0.5, 0.2584], ["Ge", 0.7472, 0.75, 0.2584], ["Si", 0.1223, 0.375, 0.2153], ["Ge", 0.3778, 0.125, 0.2153], ["Si", 0.1223, 0.875, 0.2153], ["Ge", 0.3778, 0.625, 0.2153], ["Si", 0.6223, 0.375, 0.2153], ["Ge", 0.8778, 0.125, 0.2153], ["Si", 0.6223, 0.875, 0.2153], ["Ge", 0.8778, 0.625, 0.2153], ["Si", 0.0027, 0.25, 0.1723], ["Ge", 0.2472, 0.0, 0.1723], ["Si", 0.0027, 0.75, 0.1723], ["Ge", 0.2472, 0.5, 0.1723], ["Si", 0.5027, 0.25, 0.1723], ["Ge", 0.7472, 0.0, 0.1723], ["Si", 0.5027, 0.75, 0.1723], ["Ge", 0.7472, 0.5, 0.1723], ["Si", 0.1223, 0.125, 0.1292], ["Ge", 0.3778, 0.375, 0.1292], ["Si", 0.1223, 0.625, 0.1292], ["Ge", 0.3778, 0.875, 0.1292], ["Si", 0.6223, 0.125, 0.1292], ["Ge", 0.8778, 0.375, 0.1292], ["Si", 0.6223, 0.625, 0.1292], ["Ge", 0.8778, 0.875, 0.1292], ["Si", 0.0064, 0.9975, 0.0835], ["Ge", 0.2517, 0.2418, 0.0863], ["Si", 0.0038, 0.5049, 0.0873], ["Ge", 0.2537, 0.7372, 0.0862], ["Si", 0.5079, 0.0001, 0.0858], ["Ge", 0.7564, 0.2359, 0.0864], ["Si", 0.508, 0.4967, 0.0875], ["Ge", 0.7447, 0.7523, 0.0851], ["Si", 0.1227, 0.3748, 0.0466], ["Ge", 0.3869, 0.1229, 0.0425], ["Si", 0.1236, 0.8553, 0.0442], ["Ge", 0.4002, 0.6299, 0.0407], ["Si", 0.6181, 0.3565, 0.0497], ["Ge", 0.8889, 0.1266, 0.0359], ["Si", 0.6289, 0.8844, 0.0389], ["Ge", 0.8784, 0.6274, 0.0442], ["Si", 0.9841, 0.2925, 0.9999], ["Ge", 0.2797, 0.9594, 0.0094], ["Si", 0.9767, 0.7656, 0.9992], ["Ge", 0.2934, 0.4603, 0.0115], ["Si", 0.4984, 0.2586, 0.9991], ["Ge", 0.7722, 0.9885, 0.9898], ["Si", 0.4981, 0.7773, 0.995], ["Ge", 0.7591, 0.4701, 0.0131], ["O", 0.4599, 0.6285, 0.7034], ["O", 0.972, 0.5279, 0.8996], ["O", 0.8247, 0.8007, 0.6683], ["Si", 0.5402, 0.4711, 0.5969], ["O", 0.216, 0.5298, 0.5377], ["B", 0.1368, 0.0579, 0.4844], ["O", 0.6044, 0.8277, 0.6866], ["Si", 0.9193, 0.7196, 0.6935], ["O", 0.8429, 0.4917, 0.6398], ["O", 0.1673, 0.3136, 0.5653], ["Si", 0.158, 0.0565, 0.7864], ["O", 0.2468, 0.7041, 0.4839], ["Si", 0.1127, 0.4454, 0.5595], ["O", 0.7454, 0.7133, 0.4597], ["O", 0.4502, 0.2517, 0.7785], ["O", 0.8898, 0.7785, 0.5205], ["O", 0.8308, 0.9466, 0.8601], ["Si", 0.7199, 0.9011, 0.6684], ["O", 0.3891, 0.357, 0.9869], ["O", 0.0182, 0.3036, 0.8785], ["O", 0.7652, 0.2782, 0.673], ["O", 0.0147, 0.6929, 0.9569], ["O", 0.664, 0.5127, 0.9719], ["O", 0.3847, 0.8613, 0.9818], ["Si", 0.7272, 0.0172, 0.8867], ["Si", 0.5613, 0.4812, 0.8559], ["B", 0.3336, 0.2399, 0.7911], ["Si", 0.2342, 0.8938, 0.8546], ["Si", 0.3173, 0.608, 0.5123], ["Si", 0.6494, 0.6995, 0.8079], ["O", 0.5521, 0.8059, 0.8122], ["O", 0.4117, 0.5279, 0.4837], ["Si", 0.7272, 0.4074, 0.6537], ["O", 0.5828, 0.1835, 0.5417], ["O", 0.9921, 0.8104, 0.7223], ["O", 0.1697, 0.1627, 0.4657], ["O", 0.0333, 0.9959, 0.4724], ["Si", 0.7881, 0.0066, 0.5915], ["Si", 0.8332, 0.1484, 0.6683], ["O", 0.4504, 0.002, 0.646], ["O", 0.0685, 0.493, 0.6047], ["O", 0.7264, 0.152, 0.8672], ["O", 0.961, 0.837, 0.8023], ["O", 0.5162, 0.0335, 0.8031], ["O", 0.2034, 0.0122, 0.5163], ["O", 0.577, 0.1911, 0.9671], ["O", 0.056, 0.1462, 0.7681], ["O", 0.5892, 0.604, 0.5866], ["O", 0.1395, 0.6996, 0.7727], ["O", 0.9313, 0.6738, 0.5882], ["Si", 0.0369, 0.2374, 0.7287], ["Si", 0.0697, 0.2147, 0.9129], ["O", 0.1644, 0.287, 0.7103], ["B", 0.7848, 0.5993, 0.7526], ["Si", 0.7732, 0.6966, 0.508], ["Si", 0.956, 0.8015, 0.5649], ["O", 0.2827, 0.1295, 0.7845], ["O", 0.3317, 0.1323, 0.6989], ["O", 0.727, 0.1523, 0.4752], ["O", 0.9634, 0.3514, 0.7474], ["B", 0.2113, 0.6769, 0.806], ["O", 0.005, 0.4694, 0.8194], ["Si", 0.6579, 0.6149, 0.9372], ["Si", 0.4304, 0.0247, 0.6964], ["O", 0.27, 0.2623, 0.6361], ["Si", 0.0603, 0.8211, 0.7656], ["O", 0.0622, 0.2793, 0.9579], ["O", 0.5219, 0.8442, 0.5833], ["O", 0.6711, 0.1956, 0.786], ["O", 0.0942, 0.8491, 0.5619], ["O", 0.6506, 0.7433, 0.5291], ["Si", 0.5441, 0.1397, 0.7712], ["Si", 0.9589, 0.5721, 0.6233], ["O", 0.4438, 0.4914, 0.6338], ["O", 0.8968, 0.9126, 0.5888], ["O", 0.7671, 0.7291, 0.8359], ["O", 0.7386, 0.0244, 0.5445], ["O", 0.1876, 0.4645, 0.8709], ["O", 0.5837, 0.5749, 0.8187], ["Si", 0.934, 0.6604, 0.9158], ["O", 0.5535, 0.0046, 0.485], ["Si", 0.1861, 0.9635, 0.5635], ["Si", 0.4767, 0.4911, 0.6828], ["O", 0.2714, 0.333, 0.8086], ["O", 0.4196, 0.4514, 0.8585], ["Si", 0.2918, 0.4555, 0.8355], ["O", 0.0132, 0.0777, 0.918], ["Si", 0.9054, 0.4055, 0.7894], ["O", 0.3616, 0.1932, 0.5632], ["O", 0.1457, 0.6317, 0.4143], ["O", 0.6905, 0.9432, 0.6215], ["Si", 0.4182, 0.8884, 0.6147], ["Si", 0.7171, 0.2501, 0.8305], ["Si", 0.5124, 0.9275, 0.8364], ["O", 0.7977, 0.5538, 0.5165], ["O", 0.5396, 0.0839, 0.7243], ["O", 0.9902, 0.4231, 0.5332], ["O", 0.3874, 0.8675, 0.4471], ["O", 0.2772, 0.5735, 0.8066], ["O", 0.9616, 0.1698, 0.692], ["O", 0.6241, 0.4643, 0.6858], ["O", 0.8392, 0.1223, 0.618], ["O", 0.8016, 0.5032, 0.7785], ["Si", 0.2387, 0.2119, 0.5902], ["Si", 0.2915, 0.2688, 0.6858], ["O", 0.6, 0.5535, 0.8971], ["Si", 0.9021, 0.4683, 0.4968], ["O", 0.3052, 0.9128, 0.5854], ["O", 0.3048, 0.376, 0.4367], ["O", 0.7489, 0.0076, 0.936], ["O", 0.1525, 0.9997, 0.833], ["Si", 0.0438, 0.4437, 0.8671], ["O", 0.9616, 0.7565, 0.8795], ["O", 0.3757, 0.9194, 0.8521], ["O", 0.478, 0.4003, 0.559], ["O", 0.4089, 0.6788, 0.5426], ["O", 0.0081, 0.6491, 0.6624], ["O", 0.6516, 0.387, 0.6112], ["O", 0.1924, 0.9046, 0.9025], ["O", 0.387, 0.3791, 0.6987], ["O", 0.4023, 0.8875, 0.715], ["O", 0.2143, 0.7584, 0.8381], ["O", 0.3985, 0.7737, 0.6454], ["Si", 0.6495, 0.0894, 0.5112], ["O", 0.8739, 0.3814, 0.9886], ["O", 0.8584, 0.6119, 0.7197], ["O", 0.9904, 0.5488, 0.4679], ["O", 0.453, 0.2917, 0.4894], ["O", 0.7683, 0.0287, 0.6893], ["O", 0.1514, 0.934, 0.7592], ["O", 0.6992, 0.6849, 0.7607], ["Si", 0.8802, 0.8194, 0.8439], ["Si", 0.4655, 0.2671, 0.5392], ["Si", 0.1545, 0.0293, 0.9239], ["O", 0.8852, 0.8711, 0.9865], ["O", 0.8458, 0.3616, 0.4691], ["O", 0.2063, 0.1598, 0.9055], ["O", 0.8471, 0.3027, 0.8182], ["O", 0.5991, 0.953, 0.8755], ["O", 0.1842, 0.0238, 0.9721], ["Si", 0.4672, 0.7726, 0.6899], ["O", 0.6339, 0.3583, 0.8482], ["Si", 0.5402, 0.7175, 0.5599], ["O", 0.1597, 0.0875, 0.5902], ["O", 0.7919, 0.6666, 0.9278], ["O", 0.5691, 0.722, 0.955]]}, "definitions": "The barrier for holes is the channel's valence edge less the insulator's, and that for electrons is the insulator's conduction edge less the channel's. By our own rule, the glass's valence edge passes over one filled level for every 20 anions, which in oxides usually puts it 0.2 to 0.7 eV under the highest, and with nitrogen can put it further. Its conduction edge passes over up to as many empty levels that are spread over fewer than ten atoms.", "run_times": ["r²SCAN and HSE06 on the channel's crystal in our DFT code (8 atoms): 40 s on 16 vCPUs (AMD EPYC).", "melt, quench and vibrations of the glass with PET-MAD, 6 runs (118 atoms): 2,269 to 2,342 s each on 4 vCPUs (AMD EPYC).", "r²SCAN relaxation of the glass in our DFT code, 6 runs (118 atoms): 123 to 298 s each on 16 vCPUs (AMD EPYC).", "levels of the glass in our DFT code, once with HSE06 and twice with dielectric-dependent PBE0, 6 runs (118 atoms): 240 to 403 s each on 16 vCPUs (AMD EPYC, Intel Xeon).", "melt and quench of the insulator on the channel with PET-MAD, 10 runs (234 atoms): 546 to 1,451 s each on 16 vCPUs (AMD EPYC, Intel Xeon).", "r²SCAN relaxation of the stack in our DFT code, 10 runs (234 atoms): 187 to 462 s each on 16 vCPUs (AMD EPYC, Intel Xeon)."]}